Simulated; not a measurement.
{"formula": "RhAgZn2", "space_group": "P4/mmm", "property": "Bader charges", "method": {"name": "r²SCAN, with Bader's analysis of the density", "program": "our DFT code", "known_error": "In our tests on over 100 crystals, our DFT code's and VASP's mean charges of an element differed by 0.01 e in the median, and by about 0.3 e at most, in perchlorates, where our DFT code's match a calculation with all the electrons."}, "notes": ["A Bader charge is not an oxidation state: in a salt it's usually smaller, and in an alloy it also counts how the atoms share the space.", "Our own script averages the atoms' charges, and gives any maximum of the density on a bond between two like atoms of a non-metal or metalloid to those atoms.", "Electrons between the atoms, as in an electride, count as an atom's unless the density has a maximum there."], "structure": {"cell": {"a": 4.051, "c": 3.465}, "sites": [["Rh", "1a", 0, 0, 0], ["Ag", "1c", 0.5, 0.5, 0], ["Zn", "2e", 0, 0.5, 0.5]], "relaxed_in": "r²SCAN", "starting_structure": "a calculated one from the Alexandria database"}, "values": {"mean_charges_e": {"Rh": -0.53, "Ag": -0.23, "Zn": 0.38}, "mean_basin_volumes_Å3": {"Rh": 17.3, "Ag": 16.1, "Zn": 11.7}}, "ground_state": {"method": "r²SCAN", "program": "our DFT code", "energy_above_hull_meV_per_atom": 41, "magnetic_order": "none"}, "run_times": {"this_property": ["Our DFT code, r²SCAN single point with Bader charges (4 atoms, 3,718 k-points): 22 s on 4 vCPUs (AMD EPYC)."]}}